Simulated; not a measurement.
{"formula": "SrAg3Au2", "space_group": "P6/mmm", "property": "Bader charges", "method": {"name": "r²SCAN, with Bader's analysis of the density", "program": "our DFT code", "known_error": "In our tests on over 100 crystals, our DFT code's and VASP's mean charges of an element differed by 0.01 e in the median, and by about 0.3 e at most, in perchlorates, where our DFT code's match a calculation with all the electrons."}, "notes": ["A Bader charge is not an oxidation state: in a salt it's usually smaller, and in an alloy it also counts how the atoms share the space.", "Our own script averages the atoms' charges, and gives any maximum of the density on a bond between two like atoms of a non-metal or metalloid to those atoms.", "Electrons between the atoms, as in an electride, count as an atom's unless the density has a maximum there.", "The values leave out spin–orbit coupling."], "structure": {"cell": {"a": 5.669, "c": 4.627}, "sites": [["Sr", "1a", 0, 0, 0], ["Ag", "3g", 0.5, 0, 0.5], ["Au", "2c", "1/3", "2/3", 0]], "relaxed_in": "r²SCAN", "starting_structure": "a calculated one from the Open Quantum Materials Database"}, "values": {"mean_charges_e": {"Sr": 1.46, "Ag": -0.09, "Au": -0.6}, "mean_basin_volumes_Å3": {"Sr": 19.7, "Ag": 20.8, "Au": 23.4}}, "ground_state": {"method": "r²SCAN", "program": "our DFT code", "energy_above_hull_meV_per_atom": 34, "magnetic_order": "none"}, "run_times": {"this_property": ["Our DFT code, r²SCAN single point with Bader charges (6 atoms, 891 k-points): 7 s on 4 vCPUs (AMD EPYC)."]}}